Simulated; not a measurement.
{"formula": "KLi4NbO5", "space_group": "P-1", "property": "point defect", "of": {"defect": "interstitial O"}, "method": {"name": "HSE06 supercell at one k-point, with the atoms held where r²SCAN left them after a search in PBEsol, and corrected for its size", "program": "VASP 6.6.1, with our DFT code for the band gap and the permittivities, and pydefect 0.10.1 for the correction"}, "notes": ["Charges from +2 to −2 were calculated, in a supercell of 88 atoms whose images lie 10.3 Å apart. There, at one mean-value k-point, away from Γ, VASP relaxed 17 defect structures with PBEsol, and then, with r²SCAN, the best at each charge that the defect held. A relaxation stops, often at its first step in the second functional, once it is predicted to gain under 4 meV more in the first or 8 meV in the second, and that gain is counted. One that runs out of steps may have up to 50 meV left. The size correction (after Kumagai and Oba) uses a static permittivity of 9.7 to 13.5 by axis.", "Only its likeliest places were calculated, so a lower one may have been missed. Only the nearest neighbours are listed, so longer bonds may be left out.", "The remaining notes are on the crystal's structure and ground state.", "In a wide-gap oxide of Ti, V, Nb, Ta, Mo or W, the gap in r²SCAN is typically 0 to 15% below the measured edge of absorption, by our tests."], "caution": "Some of these results are doubtful; see the notes after them.", "values": {"host_band_gap_eV": 5.59, "stable_charges": [2, 0, -2], "further_charges_may_be_stable": true, "transition_levels": [{"charges": "+2/0", "above_valence_band_eV": 0.68, "below_conduction_band_eV": 4.91}, {"charges": "0/-2", "above_valence_band_eV": 3.11, "below_conduction_band_eV": 2.48}]}, "structure": {"cell": {"a": 5.774, "b": 5.886, "c": 8.212, "alpha": 88.22, "beta": 79.08, "gamma": 60.74}, "sites": [["K", "2i", 0.1139, 0.237, 0.0829], ["Li", "2i", 0.0952, 0.6107, 0.4159], ["Li", "2i", 0.1603, -0.0018, 0.3788], ["Li", "2i", 0.3859, 0.6637, 0.1142], ["Li", "2i", 0.4079, 0.3956, 0.602], ["Nb", "2i", 0.3558, 0.9396, 0.6988], ["O", "2i", 0.0221, 0.8158, 0.2257], ["O", "2i", 0.2408, 0.7562, 0.553], ["O", "2i", 0.2799, 0.2351, 0.4659], ["O", "2i", 0.424, 0.7125, 0.869], ["O", "2i", 0.474, 0.1649, 0.7785]], "relaxed_in": "r²SCAN", "starting_structure": "a calculated one from the Materials Project"}, "ground_state": {"method": "r²SCAN", "program": "our DFT code", "energy_above_hull_meV_per_atom": 0, "magnetic_order": "none"}, "notes_on_the_results": {"notes": ["VASP then ran HSE06 on five of the defect's structures and on the perfect cell, with the atoms held. Those are the states that were stable in r²SCAN or might become so, and the hybrid hasn't tested any other charge. The valence-band top is the perfect cell's highest level, moved by r²SCAN's step from its k-point to the true top, and the gap of 5.6 eV is HSE06's by our DFT code.", "As the Fermi level rises through the gap, the defect's charge goes from +2 to 0, then −2. (+2/0) lies 0.68 eV above the valence-band top and 4.91 eV below the conduction-band bottom. It takes more than one electron at once, but there the charge +1 lies 0.04 eV higher, so near that a negative U isn't shown. (0/−2) lies 3.11 eV above the valence-band top and 2.48 eV below the conduction-band bottom. It takes more than one electron at once, but there the charge −1 lies 0.02 eV higher, so near that a negative U isn't shown.", "Counting from the valence-band top, the study from r²SCAN's energies, in the same gap, has (+2/+1) at 0.60 eV; (+1/0) at 0.66 eV; (0/−1) at 2.88 eV; (−1/−2) at 3.14 eV.", "At a charge of −2, it has 2 Li at 1.79 to 1.93 Å, 1 Nb at 1.96 Å and 1 K at 2.40 Å, and one O atom has moved 0.8 Å away from it. At a charge of 0, it has 1 O at 1.46 Å. At a charge of +2, it has 2 O at 1.48 Å.", "At a charge of +1, HSE06 leaves a force of 1.6 eV/Å, net of any in the perfect cell, on an atom of a localised state that misses being stable by 0.04 eV, so that state might gain up to some tenths of an eV by relaxing.", "In the study in r²SCAN, the last hole at a charge of +2 is bound hardly more deeply, if at all, than one that traps itself in the perfect crystal, which gains 0.76 eV with its self-interaction avoided. So it may belong or pass to the host, and that charge may not be stable. In such a compound of Nb, HSE06's gap may be too wide as well as too narrow, and the levels' depths err with it."], "on_the_method": {"known_error": "This sort of defect wasn't checked systematically, but donors' levels deeper than 0.1 eV were 0.3 eV from measured ones on average, and anion vacancies' 0.5 eV."}}, "run_times": {"this_property": ["Our DFT code, r²SCAN single point (22 atoms, 48 k-points): 10 s on 4 vCPUs (AMD EPYC).", "Our DFT code, HSE06 single point with band energies (22 atoms, 24 k-points, bands at 5 k-points): 2.1 min on 16 vCPUs (AMD EPYC).", "Our DFT code, r²SCAN single point with band energies (22 atoms, 75 k-points, bands at 4 k-points): 7 s on 16 vCPUs (AMD EPYC).", "Our DFT code, r²SCAN DFPT Γ-point phonons, permittivity and Born charges with their ground state (22 atoms, 48 k-points, further k-points of its own for the field's response): 42 s on 16 vCPUs (AMD EPYC).", "pydefect, finite-size charge corrections, 20 runs: 2 to 3 s each on 4 vCPUs, summing to 47 s.", "Its runs, timed or not, include those on the perfect crystal, and the semilocal search for the defect's structures."]}}